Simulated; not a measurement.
{"subject": "Diffusion of one Hf adatom at an A step (with a square microfacet) of Al(111)", "series": ["Adatoms at an A step (with a square microfacet) of Al(111), in which the adatom changes", "Hf adatoms at an A step (with a square microfacet) of metals' close-packed faces, in which the substrate's metal changes"], "substrate": "The cell has Al₈₀ and one adatom, in 11.28 × 11.63 Å at 90°, and is 24.7 Å high. It was cut from the fcc crystal (a = 3.990 Å in r²SCAN+rVV10), with close-packed rows along x, and its lowest 40 atoms are held. The slab is the vicinal (3 2 2) face, whose straight steps have no kinks and lie only four or five rows apart. The clean slab was relaxed in each semilocal method, also from one random shake, which found nothing lower by over 0.02 eV. No other reconstruction was tried, whatever the real face does.", "method": {"r²SCAN+rVV10": "Plane-wave PAW in the DFT code, with a cutoff of 450 eV (the middle of a smooth one), 3 × 3 k-points centred on Γ, Gaussian smearing of 0.15 eV extrapolated to zero, and a dipole correction. Spin is collinear, with a free moment. Each site and saddle is converged to 0.03 eV/Å on DFT's own forces, and each saddle's DFT curvature along its path is negative or nearly zero, unless a doubt says otherwise. Forces had an SCF tolerance of 1e-6 eV an atom, which is looser than the default. Each energy had the default, and the program's search for lower electronic states.", "PBEsol": "Converged in the same way at its own lattice constant (+0.6%), with a cutoff of 420 eV. Its points began at r²SCAN+rVV10's, and it had no search of its own for other sites or paths.", "RPBE": "Converged in the same way at its own lattice constant (+1.9%), with a cutoff of 420 eV. Its points began at r²SCAN+rVV10's, and it had no search of its own for other sites or paths.", "search": "The learned potential PET-MAD-S v1.6.0, corrected to this case's 33 r²SCAN+rVV10 points, proposed the structures. From 19 unlike places it found 9 sites and traced 10 paths between sites. Exchange with the surface's atoms isn't covered. Every energy here is DFT's, but which sites a saddle joins, and the stability of each point in other directions, rest on that corrected potential.", "left_out": "The energies have no zero-point or thermal part, and no spin–orbit coupling. The cell is neutral, and the surface has no defects but those named."}, "known_errors": ["Against 5 measured barriers along steps, r²SCAN+rVV10's median error is 35% (0.27 eV), and against 10 measured Ehrlich–Schwoebel barriers it is 0.15 eV (120% of their mean size), with 0.68 eV the worst. PBEsol's are 39% and 136%, and RPBE's 30% and 98%. Always guessing the median measured value would err by 18% and 0.05 eV (44%), so both miss our marks. It was noticed afterwards that one measured descent probably counts from a trap at the step's brink. Counted so, r²SCAN+rVV10's median error falls to 0.10 eV (85%), which still misses. Real steps have kinks, at which descent can be easier. On flat faces, mostly of metals, r²SCAN+rVV10's barriers have a median error of 26% against 87 measurements, which misses our mark of 20%.", "Against 26 measured adsorption energies of metal atoms, nearly all on metals, r²SCAN+rVV10's median error is 26% (0.53 eV; always guessing the measured median gives 15%), and it binds too strongly in 21. That misses our mark of 10%.", "A harder search from other starts, begun on another potential, was made for 7 random cases of this sort (1 slower one had not ended, and may do worse). It changed none of 27 barriers by over 0.03 eV, and 1 more had a value in only one of the searches. Rearranged structures are only met by chance, and it met one over 0.1 eV below the usual search's lowest in none of those cases.", "In 4 random cases at steps, one more layer with a finer k-mesh and more vacuum changed barriers by a mean of 0.02 eV (4% of their mean size) and at most 0.05 eV, and adsorption energies by a mean of 0.01 eV (1% or less of their mean size) and at most 0.01 eV. It changed one case's Ehrlich–Schwoebel barriers by more, from +0.09 to -0.06 eV by a hop, and from -0.07 to -0.16 by exchange. Wider terraces weren't tried. "], "meanings": "An adsorption energy is from the clean slab and the free atom, and is negative where the atom binds. The terrace's hop runs along the step, between the first and second rows behind the edge's own, though here its highest saddle lies between the second and the third in r²SCAN+rVV10 and RPBE. A barrier for descending counts from the lowest site at the brink, or from the terrace's if the brink has none. An Ehrlich–Schwoebel barrier is the descent's saddle less that of the terrace's hop. In an exchange the adatom takes the place of an atom of the edge, and pushes it out to the step's foot. Exchange on the terrace and along the foot isn't covered, though on some (100) faces it is the terrace's easier move.", "doubts": ["Some of these results are doubtful; see the notes after them."], "energies_eV": {"barrier for hopping on the terrace": {"r²SCAN+rVV10": 0.113, "PBEsol": 0.097, "RPBE": 0.044}, "barrier for hopping along the step's foot": {"r²SCAN+rVV10": 0.325, "PBEsol": 0.282, "RPBE": 0.266}, "energy at the step's foot, from the terrace": {"r²SCAN+rVV10": -1.334, "PBEsol": -1.235, "RPBE": -1.152}, "adsorption energy at the step's foot": {"r²SCAN+rVV10": -5.472, "PBEsol": -5.878, "RPBE": -4.816}, "adsorption energy in the rearranged structure": {"r²SCAN+rVV10": -6.716}}, "not_found": ["r²SCAN+rVV10 has no barrier for descending by a hop, as the paths that were tried lead down into a rearranged structure."], "agreement_between_methods": ["The barrier for hopping along the step's foot spans 0.059 eV among these 3 methods, or 20% of their mean size.", "The adsorption energy at the step's foot spans 1.062 eV among these 3 methods, or 20% of their mean size.", "They agree on the sign of each energy that more than one of them gives."], "sites_and_saddles_in_r²SCAN+rVV10": {"terrace site": {"nearest_neighbours_A": "1 Al at 2.47", "distance_beyond_the_edge's_row_A": -4.82, "height_over_the_edge's_row_A": 1.74, "most_displaced_atom_of_the_slab": "Al, by 0.73 Å", "adatom's_Hirshfeld_moment_muB": 0.0, "change_in_the_work_function_eV": -0.35, "atoms_around_the_adatom_A": "Hf 0.00 0.00 0.00; Al 0.00 -0.47 -2.43; Al -1.36 2.00 -1.88; Al 1.36 2.00 -1.89; Al -1.35 -2.58 -1.04; Al 1.35 -2.58 -1.04; Al 2.73 -0.29 -1.49; Al -2.73 -0.29 -1.50"}, "saddle on the terrace": {"energy_over_the_terrace_site_eV": 0.113, "nearest_neighbours_A": "1 Al at 2.57, 1 Al at 2.71, 1 Al at 2.78", "distance_beyond_the_edge's_row_A": -5.18, "height_over_the_edge's_row_A": 1.9, "most_displaced_atom_of_the_slab": "Al, by 0.39 Å", "adatom's_Hirshfeld_moment_muB": 0.0, "change_in_the_work_function_eV": -0.43, "adatom's_rough_share_of_the_motion_along_the_path": 0.5, "atoms_around_the_adatom_A": "Hf 0.00 0.00 0.00; Al 1.19 -0.86 -2.11; Al -1.91 -0.71 -1.79; Al -0.44 1.67 -2.17; Al -0.37 -2.90 -1.05; Al 2.35 1.62 -2.03"}, "site at the step's foot": {"energy_over_the_terrace_site_eV": -1.334, "nearest_neighbours_A": "1 Al at 2.67, 1 Al at 2.77, 1 Al at 2.78, 1 Al at 2.80, 1 Al at 2.92", "distance_beyond_the_edge's_row_A": 2.55, "height_over_the_edge's_row_A": -0.2, "most_displaced_atom_of_the_slab": "Al, by 0.39 Å", "adatom's_Hirshfeld_moment_muB": 0.0, "change_in_the_work_function_eV": -0.3, "atoms_around_the_adatom_A": "Hf 0.00 0.00 0.00; Al 1.14 0.47 -2.37; Al -0.46 -2.10 -1.73; Al 1.16 2.51 -0.32; Al -1.78 0.32 -2.15; Al -1.71 2.36 -0.26; Al 2.29 -1.86 -1.41; Al -0.35 2.79 -2.73; Al -3.24 -2.03 -1.69"}, "saddle along the step's foot": {"energy_over_the_terrace_site_eV": -1.01, "nearest_neighbours_A": "1 Al at 2.59, 1 Al at 2.77, 2 Al at 2.82", "distance_beyond_the_edge's_row_A": 2.7, "height_over_the_edge's_row_A": -0.3, "most_displaced_atom_of_the_slab": "Al, by 0.49 Å", "adatom's_Hirshfeld_moment_muB": 0.0, "change_in_the_work_function_eV": -0.29, "adatom's_rough_share_of_the_motion_along_the_path": 0.64, "atoms_around_the_adatom_A": "Hf 0.00 0.00 0.00; Al 0.00 0.69 -2.50; Al 0.00 2.76 -0.29; Al -1.41 -1.91 -1.52; Al 1.41 -1.91 -1.52; Al 2.71 0.48 -1.83; Al -2.71 0.48 -1.83; Al -2.78 2.62 -0.18; Al 2.78 2.62 -0.18"}, "rearranged structure": {"energy_over_the_terrace_site_eV": -2.578, "nearest_neighbours_A": "1 Al at 2.79, 1 Al at 2.81, 1 Al at 2.83, 1 Al at 2.84, 2 Al at 2.85, 1 Al at 2.87, 1 Al at 2.92", "distance_beyond_the_edge's_row_A": 0.1, "height_over_the_edge's_row_A": -0.04, "most_displaced_atom_of_the_slab": "Al, by 2.83 Å, with its neighbours 1 Al at 2.67, 1 Al at 2.70, 1 Al at 2.71, 1 Al at 2.77, 1 Hf at 2.81 Å", "adatom's_Hirshfeld_moment_muB": 0.0, "change_in_the_work_function_eV": -0.06, "atoms_around_the_adatom_A": "Hf 0.00 0.00 0.00; Al -1.34 0.39 -2.42; Al 1.53 -2.32 0.35; Al 0.10 -2.08 -1.92; Al -1.34 2.46 -0.46; Al 1.50 0.36 -2.40; Al -2.85 0.18 0.08; Al 1.49 2.41 -0.42; Al 2.92 0.05 0.01; Al -2.65 -2.01 -1.68; Al 0.10 2.76 -2.88; Al 3.04 -2.07 -1.88"}}, "clean_surface": {"work_function_eV": {"r²SCAN+rVV10": 4.23, "PBEsol": 4.17, "RPBE": 4.04}}, "free_atom": {"moment_muB": {"r²SCAN+rVV10": 2.0, "PBEsol": 2.0, "RPBE": 2.0}}, "notes_on_the_results": {"doubts": ["The search met a structure in which the atom has gone beneath the surface, or displaced or reacted with its atoms, and which is 1.24 eV lower in r²SCAN+rVV10. So any barriers are those of a metastable adatom, and the barrier to that structure, which wasn't calculated, may be lower.", "In r²SCAN+rVV10 a path between sites leads down into a rearranged structure, on the corrected potential. It wasn't counted as a hop, so the atom may well sink or react before it hops, and no rates are given."]}, "run_times": ["r²SCAN+rVV10 relaxation of a bulk metal in the DFT code (1 atoms): 7 s on 8 vCPUs (AMD EPYC).", "r²SCAN+rVV10 relaxation of a clean slab (80 atoms): 116 s on 16 vCPUs (AMD EPYC).", "search for sites and paths on the learned potential PET-MAD-S v1.6.0 (81 atoms): 903 s on 8 vCPUs (AMD EPYC).", "r²SCAN+rVV10 single points that steer the search in the DFT code, 10 runs (81 atoms): 13 to 19 s each on one H100.", "search for sites and paths on the learned potential PET-MAD-S v1.6.0, corrected to the DFT points so far, 3 runs (81 atoms): 633 to 1,253 s each on 8 vCPUs (AMD EPYC).", "r²SCAN+rVV10 points that settle a minimum, and its search for lower states, in the DFT code, 3 runs (81 atoms): 28 to 34 s each on one H100.", "r²SCAN+rVV10 points that settle a saddle, and its search for lower states, in the DFT code, 3 runs (81 atoms): 35 to 85 s each on one H100.", "r²SCAN+rVV10 single point of a clean slab, with the search for lower states, in the DFT code (80 atoms): 119 s on 16 vCPUs (AMD EPYC).", "r²SCAN+rVV10 states of a free atom in the DFT code (1 atoms): 61 s on 8 vCPUs (AMD EPYC).", "r²SCAN+rVV10 single points for the adatom's vibrations in the DFT code, 4 runs (81 atoms): 17 to 25 s each on one H100.", "PBEsol relaxation of a bulk metal in the DFT code (1 atoms): 5 s on 8 vCPUs (AMD EPYC).", "PBEsol relaxation of a clean slab, 2 runs (80 atoms): 12 to 68 s each on 16 vCPUs (AMD EPYC).", "PBEsol single point of a clean slab, with the search for lower states, in the DFT code (80 atoms): 74 s on 16 vCPUs (AMD EPYC).", "PBEsol states of a free atom in the DFT code (1 atoms): 22 s on 8 vCPUs (AMD EPYC).", "PBEsol points that settle a minimum, and its search for lower states, in the DFT code, 2 runs (81 atoms): 37 to 41 s each on one H100.", "PBEsol points that settle a saddle, and its search for lower states, in the DFT code, 2 runs (81 atoms): 30 to 43 s each on one H100.", "RPBE relaxation of a bulk metal in the DFT code (1 atoms): 6 s on 8 vCPUs (AMD EPYC).", "RPBE relaxation of a clean slab, 2 runs (80 atoms): 13 to 66 s each on 16 vCPUs (AMD EPYC).", "RPBE single point of a clean slab, with the search for lower states, in the DFT code (80 atoms): 107 s on 16 vCPUs (AMD EPYC).", "RPBE states of a free atom in the DFT code (1 atoms): 27 s on 8 vCPUs (AMD EPYC).", "RPBE points that settle a minimum, and its search for lower states, in the DFT code, 2 runs (81 atoms): 25 to 28 s each on one H100.", "RPBE points that settle a saddle, and its search for lower states, in the DFT code, 2 runs (81 atoms): 36 to 54 s each on one H100."]}